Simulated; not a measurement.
{"formula": "Pt3Si4", "space_group": "C2/m", "property": "a calculation that gave no result", "of": {"calculation": "the vibrations' shifts with pressure"}, "method": {"name": "the vibrations' shifts with pressure, for the crystal as relaxed in r²SCAN", "program": "dft"}, "structure": {"cell": {"a": 6.71, "b": 3.838, "c": 8.921, "beta": 103.11}, "sites": [["Pt", "2a", 0, 0, 0], ["Pt", "4i", 0.1215, 0, 0.3087], ["Si", "4i", 0.1839, 0, 0.5875], ["Si", "4i", 0.3812, 0, 0.1399]], "relaxed_in": "r²SCAN", "starting_structure": "a calculated one from the Alexandria database"}, "ground_state": {"method": "r²SCAN", "program": "dft", "energy_above_hull_meV_per_atom": 53, "magnetic_order": "none"}, "notes_on_the_results": {"notes": ["No shifts with pressure are given, since the cell has a strain that costs next to nothing."]}, "run_times": {"this_calculation": ["r²SCAN relaxation in a fixed cell, 5 runs (7 atoms, 768 k-points): from 8 s (5 steps) to 42 s (8 steps) on 16 vCPUs, summing to 1.9 min."]}}